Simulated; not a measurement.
{"material": "amorphous As₁₅Ge₁₂Se₆₃Te₁₀", "nominal_atomic_percent": {"As": 15.0, "Ge": 12.0, "Se": 63.0, "Te": 10.0}, "how_its_cells_were_made": "A learned potential (a NEP) cooled 6 melts of about 100 atoms (starting temperature 1200 K) at 0.7 K/ps, under 0.3 GPa, and another, PET-MAD, annealed them. VASP, in r²SCAN+rVV10 without spin, then relaxed each glass's atoms and volume at 0 K. The melts were cooled under a load, which was chosen to bring six trial glasses near their measured densities. So fast a quench leaves more disorder than a real glass has, and the composition may really crystallise or unmix.", "cell": "Number 2 of 6. One cell's values scatter about the glass's.", "atoms_in_the_cell": {"As": 16, "Ge": 12, "Se": 64, "Te": 10}, "structure": {"method": "A learned potential's quench, last relaxed in r²SCAN+rVV10 by our DFT code.", "cubic_cell_side_angstrom": 14.535, "positions_angstrom": {"As": [[7.87, 12.1, 6.87], [10.39, 4.8, 12.84], [1.42, 13.87, 2.34], [1.67, 8.27, 6.47], [12.41, 2.9, 10.35], [10.49, 0.11, 6.72], [9.69, 9.98, 12.13], [0.23, 11.57, 9.2], [2.9, 0.84, 7.87], [7.76, 9.7, 9.16], [4.67, 6.92, 8.48], [0.56, 11.7, 12.97], [13.13, 2.99, 2.3], [3.82, 11.16, 1.63], [8.34, 1.84, 12.54], [12.57, 7.84, 4.51]], "Ge": [[4.8, 3.82, 8.1], [12.67, 9.16, 14.13], [4.4, 2.23, 2.22], [9.06, 11.12, 3.76], [13.34, 6.64, 1.35], [9.16, 13.0, 0.55], [7.09, 4.58, 2.55], [12.36, 3.05, 6.81], [14.1, 14.41, 7.3], [7.36, 7.82, 4.13], [6.26, 14.24, 0.57], [4.35, 9.56, 5.16]], "Se": [[1.3, 14.01, 13.42], [4.76, 8.63, 13.81], [5.81, 6.58, 13.78], [5.75, 6.48, 3.0], [6.48, 8.89, 6.05], [14.34, 6.52, 3.49], [13.01, 4.47, 0.4], [4.85, 14.43, 2.46], [13.12, 11.49, 14.51], [0.15, 7.94, 14.41], [13.53, 12.11, 11.18], [2.67, 4.96, 12.93], [4.49, 0.89, 9.68], [0.89, 0.47, 9.18], [5.98, 1.75, 8.07], [3.54, 13.64, 12.55], [0.81, 12.71, 6.08], [11.25, 7.93, 7.89], [8.68, 14.15, 11.61], [5.96, 3.34, 0.82], [2.33, 6.54, 8.03], [13.08, 1.05, 0.84], [7.0, 12.01, 0.19], [5.05, 0.75, 13.29], [14.22, 2.73, 11.94], [2.04, 14.15, 4.67], [0.99, 8.71, 11.28], [13.63, 1.44, 5.61], [7.86, 8.53, 11.24], [10.28, 10.06, 5.51], [9.16, 6.46, 4.9], [3.5, 8.8, 1.32], [6.08, 11.44, 9.76], [13.69, 3.95, 8.51], [4.79, 5.11, 10.1], [9.15, 5.19, 1.52], [4.87, 11.39, 3.78], [8.09, 3.07, 10.5], [13.06, 6.92, 6.74], [10.59, 12.02, 2.16], [11.68, 8.58, 12.05], [11.58, 5.11, 10.74], [13.91, 9.8, 4.2], [2.94, 7.86, 4.4], [12.09, 13.71, 8.34], [2.15, 2.66, 1.51], [0.07, 9.17, 9.16], [8.55, 14.12, 8.0], [7.95, 9.44, 2.49], [2.44, 11.95, 10.16], [10.67, 2.41, 13.03], [8.11, 4.93, 11.95], [8.38, 0.66, 1.11], [5.55, 12.28, 7.59], [3.16, 10.07, 7.12], [1.47, 11.47, 2.03], [7.87, 13.0, 4.67], [5.73, 5.55, 6.76], [11.43, 8.12, 1.38], [10.25, 2.32, 7.61], [4.57, 3.04, 4.44], [2.55, 3.23, 7.58], [13.54, 13.98, 2.49], [11.77, 4.54, 5.05]], "Te": [[2.41, 5.13, 0.94], [3.32, 9.62, 10.77], [10.63, 13.18, 12.92], [10.72, 2.83, 3.44], [7.11, 2.91, 4.56], [9.16, 6.5, 7.46], [8.23, 7.11, 14.48], [0.39, 5.2, 11.86], [12.48, 11.4, 5.63], [10.02, 10.94, 9.72]]}}, "density": {"method": "The volume that VASP's r²SCAN+rVV10 gave after the learned potential's quench.", "known_error": "It was about 4% under the measured density in 32 chalcogenide glasses and films.", "g_per_cm3": 4.54}, "thermal_conductivity": {"method": "Calculated by the harmonic theory of Allen and Feldman, in r²SCAN+rVV10 without spin, by our plane-wave PAW DFT code. That relaxed the cell's atoms again at its volume, to 0.003 eV/Å, and found its force constants by perturbation theory, at 300 eV and Γ. They were interpolated to 4×4×4 wavevectors, with the long-ranged forces of the Born charges. A mode's diffusivity sums its couplings to the others by the heat flux, and we gave that sum's delta function a Gaussian's standard deviation of 0.35 meV, which is four spacings of the lower half of the modes. The modes have Bose–Einstein statistics, and the structure is frozen at every temperature. Anharmonicity, the long free paths of sound waves, any electrons' heat and a film's interfaces are left out.", "known_error": "It usually reads low, and it failed its check on changes. For about 35 chalcogenide glasses and films at room temperature, it gave a median of about 0.75 of the measured value, and 0.6 to 1.15 for eight in ten. Most bulk selenides read about 0.7, as did Ge₂Sb₂Te₅, the best-measured film, while one laboratory's films and two Te-rich glasses mostly read high. It followed the changes among bulk Ge–Ga–Se glasses, but among like tellurides it did worse than assuming none. Other temperatures are unchecked, and many such glasses soften or crystallise below 600 K.", "at_300_k_w_per_m_k": 0.143, "along_x_y_and_z_at_300_k_w_per_m_k": [0.146, 0.156, 0.126], "by_temperature_w_per_m_k": {"100 K": 0.13, "150 K": 0.137, "200 K": 0.14, "250 K": 0.142, "300 K": 0.143, "400 K": 0.144, "500 K": 0.144, "600 K": 0.145}}, "dielectric_response": {"method": "Perturbation theory in r²SCAN+rVV10 by our DFT code, on one shifted k-point, with the ions' part from the harmonic modes at Γ. One soft mode can dominate that part in a cell.", "known_error": "These weren't checked against measurements, and defect levels in a quenched cell's gap can inflate them. In 99 chalcogenide cells the electronic constant was a median 6% above that of a method in VASP, and the static one 9%.", "electronic_dielectric_constant": 8.15, "static_dielectric_constant": 10.8, "mean_born_charges_e": {"As": 1.76, "Ge": 2.53, "Se": -0.94, "Te": 0.13}}, "run_times": ["r²SCAN+rVV10 relaxation, perturbation theory with a field and Allen–Feldman sums in our DFT code (102 atoms): 1,320 s on 16 vCPUs (AMD EPYC)."]}